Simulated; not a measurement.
{"formula": "Cs2SrU3Se8", "space_group": "R3m", "property": "electric field gradients and quadrupole couplings", "method": {"name": "r²SCAN+rVV10", "program": "dft", "known_error": "In our tests on 74 crystals, none a known magnet or with a U, 83 quadrupole couplings lay typically 10% from the measured ones, but small ones can be far off, and in four salts with nearly degenerate d orbitals Fe's Mössbauer splittings were mostly 1.6 to 3 times too large."}, "notes": ["The gradients are for atoms at rest. Vzz is the tensor's principal value of largest size. A coupling is the size of eQVzz/h, for the isotope's tabulated quadrupole moment Q (Stone, IAEA, INDC(NDS)-0833, 2021). A site's number counts its element's sites in the structure's order.", "Spin–orbit coupling is left out, which can move the gradients at and beside U. In our tests it moved some heavy elements' by next to nothing, and Bi's in Bi₂Se₃ by over half.", "The gradients are those of the magnetic state, whose order, uneven filling of the orbitals or slight distortion can give a site a gradient or an asymmetry that the structure's symmetry forbids. Where it makes a site's atoms differ, the largest is given. An NQR line leaves out the hyperfine field of that order, which would split it.", "The remaining notes are on the crystal's structure and ground state.", "A partly filled 5f shell has several states in r²SCAN, and a calculation can end in one that is up to 0.1 eV per atom above the lowest, with another gap and another ranking of the magnetic orders.", "The ground state's moments on uranium are the spins alone, without the orbital moments that spin–orbit coupling brings. The real moments on uranium, and their order, may be quite different, or they may vanish.", "r²SCAN puts the filled 5f levels of uranium too high and the empty ones too low, so the real gap may be much wider than r²SCAN's.", "r²SCAN+rVV10 can choose the wrong magnetic order, or give one to a crystal that really has none."], "caution": "The crystal's structure or ground state is in some doubt; see the notes after the results.", "structure": {"cell": {"a": 8.518, "c": 26.406}, "sites": [["Cs", "3a", 0, 0, 0], ["Cs", "3a", 0, 0, 0.3473], ["Sr", "3a", 0, 0, 0.5072], ["U", "9b", 0.1647, 0.8353, 0.8309], ["Se", "3a", 0, 0, 0.2186], ["Se", "3a", 0, 0, 0.773], ["Se", "9b", 0.1586, 0.8414, 0.1075], ["Se", "9b", 0.1826, 0.8174, 0.5581]], "relaxed_in": "r²SCAN+rVV10", "starting_structure": "a calculated one from the Alexandria database"}, "values": {"sites": {"Cs1": {"Vzz_1e21_V_per_m2": -10.1, "asymmetry": 0.0, "Vzz_axis": "along c", "isotope": "133Cs", "quadrupole_coupling_size_MHz": 0.839, "highest_NQR_line_MHz": 0.18}, "Cs2": {"Vzz_1e21_V_per_m2": -10.6, "asymmetry": 0.0, "Vzz_axis": "along c (towards a neighbouring Se)", "isotope": "133Cs", "quadrupole_coupling_size_MHz": 0.875, "highest_NQR_line_MHz": 0.188}, "Sr": {"Vzz_1e21_V_per_m2": 3.55, "asymmetry": 0.0, "isotope": "87Sr", "quadrupole_coupling_size_MHz": 26.2, "highest_NQR_line_MHz": 4.36}, "U": {"Vzz_1e21_V_per_m2": null}, "Se1": {"Vzz_1e21_V_per_m2": -3.06, "asymmetry": 0.0}, "Se2": {"Vzz_1e21_V_per_m2": -1.31, "asymmetry": 0.0}, "Se3": {"Vzz_1e21_V_per_m2": -2.07, "asymmetry": 0.31}, "Se4": {"Vzz_1e21_V_per_m2": -3.29, "asymmetry": 0.19}}}, "ground_state": {"method": "r²SCAN+rVV10", "program": "dft", "energy_above_hull_meV_per_atom": 41, "magnetic_order": "ferromagnetic", "kind_of_order_is_decided_in_this_method": false}, "notes_on_the_results": {"notes": ["In 10²¹ V/m², Vzz comes out as −11.2 (asymmetry 0.32) at U. That isn't given as a value, since the f shell may be partly filled, and this calculation can't be relied on for which of its orbitals are filled.", "The remaining notes are on the crystal's structure and ground state.", "The magnetic order is undecided, since the lowest states are too close to rank with confidence."]}, "run_times": {"this_property": ["r²SCAN+rVV10 single point with electric field gradients (14 atoms, 98 k-points, spin-polarised): 3.0 min on 16 vCPUs (Intel Xeon)."]}}